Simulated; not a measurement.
{"material": "amorphous Si₀.₉Mg₀.₁O₁.₉ on GaN", "family": "amorphous insulators on GaN and silicon carbide", "design": {"channel": "GaN", "host": "Si", "guest": "Mg", "share": 0.1, "nitrogen": 0}, "what": "one cell of amorphous Si₀.₉Mg₀.₁O₁.₉", "formula": "Mg4O76Si36", "method": "Quenched from the melt with the learned potential PET-MAD, which also gave the vibrations, and relaxed with its cell in r²SCAN (our DFT code). The gap with vibrations is from one snapshot, so its difference from the gap at rest is noisy. A gap is at Γ. It passes over one filled level for every 20 anions, and up to as many empty ones that are spread over fewer than ten atoms. The optical permittivity is from r²SCAN in VASP.", "check_against_measurements": {"summary": "Barriers for holes were compared with 18 photoemission values from three groups, mostly of simple oxides on GaN. A change of insulator within one group's values was 0.63 eV off, against 1.03 eV for predicting no change, but among the metal oxides alone it was hardly better than predicting no change. Barriers for electrons failed the same check (1.6 eV off, no better than no change), and oxynitrides, the interface's own dipole and the other properties are unchecked.", "properties": {"barrier for holes": {"bar": "missed, with an error in a change of 0.63 eV, where 0.5 was allowed and predicting no change gives 1.03", "least_change_taken_as_resolved": "0.65 eV"}}, "failed": {"barrier for electrons": "an error in a change of 1.63 eV, against a bar of 0.50 and 1.60 for predicting no change"}}, "known_limit": "Against 12 measured cases on GaN and SiC, ten of this method's conduction edges were within about 0.8 eV, as often high as low. MgO's was about 3 eV too low, and that of an oxide of Al and Ti 1.5 eV too high. So a change in the barrier for electrons between insulators was no better than predicting none.", "caveats": ["By our own rule, a cell is partly crystallised if its cations' strongest Bragg peak is over half a perfect crystal's. Glassy ones have 0.15 to 0.4 of it, and some lie between.", "The hybrid's gaps of these glasses can miss those of real films by about 2 eV either way. Silica's is 9.9 eV against a measured 8.9 (Afanas'ev and Stesmans, 2000), and MgO's barriers on GaN are 2.3 eV for holes and 0.1 for electrons, against a measured 1.2 and 2.8 (Supardan and colleagues, 2019)."], "quench_ps": 13.8, "partly_crystallised": false, "density_g_cm3": 2.393, "optical_permittivity_zz": 2.251, "gap_ev": {"r2scan": 5.432, "hse06": 6.542, "dielectric_dependent_pbe0": 9.308, "dielectric_dependent_pbe0_with_vibrations": 9.136}, "cations": {"Mg": {"anions_around": 4.5, "median_bond_angstrom": 2.121}, "Si": {"anions_around": 4.028, "median_bond_angstrom": 1.624}}, "largest_force_left_ev_angstrom": 0.034, "structure_from_learned_potential": {"lattice_angstrom": [[11.757, 0.0, 0.0], [0.0, 11.757, 0.0], [0.0, 0.0, 11.757]], "sites_fractional": [["O", 0.6595, 0.1112, 0.0365], ["Si", 0.9133, 0.199, 0.4612], ["O", 0.0986, 0.9739, 0.5992], ["Si", 0.9604, 0.0124, 0.6088], ["Si", 0.1267, 0.0703, 0.1987], ["O", 0.7019, 0.4832, 0.3067], ["O", 0.9385, 0.1469, 0.5865], ["Si", 0.4539, 0.196, 0.1998], ["Mg", 0.5155, 0.9916, 0.3868], ["O", 0.2492, 0.2242, 0.909], ["O", 0.8271, 0.6543, 0.6852], ["O", 0.5599, 0.8442, 0.3566], ["O", 0.3108, 0.7349, 0.8589], ["O", 0.613, 0.9866, 0.8526], ["Si", 0.2672, 0.2057, 0.0424], ["O", 0.9135, 0.2465, 0.0249], ["O", 0.8414, 0.8757, 0.3197], ["Si", 0.6533, 0.0686, 0.1654], ["O", 0.8659, 0.8648, 0.091], ["O", 0.3572, 0.0042, 0.4532], ["O", 0.216, 0.236, 0.6982], ["Si", 0.5289, 0.2995, 0.5287], ["O", 0.4455, 0.6168, 0.6843], ["Si", 0.1975, 0.7118, 0.778], ["O", 0.2186, 0.017, 0.2856], ["O", 0.2395, 0.3223, 0.1072], ["Si", 0.6579, 0.5152, 0.4317], ["Mg", 0.8325, 0.5751, 0.2414], ["O", 0.0298, 0.2009, 0.8386], ["Si", 0.4173, 0.7482, 0.6463], ["O", 0.001, 0.6448, 0.2903], ["Mg", 0.6754, 0.3763, 0.1823], ["Si", 0.334, 0.6451, 0.1941], ["O", 0.9616, 0.0374, 0.9771], ["O", 0.192, 0.4131, 0.5757], ["Si", 0.6249, 0.3145, 0.7595], ["O", 0.1088, 0.4888, 0.1634], ["O", 0.5321, 0.3036, 0.1983], ["O", 0.5153, 0.7876, 0.9251], ["O", 0.5075, 0.8357, 0.7079], ["Si", 0.0958, 0.9494, 0.7414], ["O", 0.8662, 0.4239, 0.1702], ["Si", 0.7823, 0.8375, 0.1978], ["O", 0.7849, 0.25, 0.4477], ["Si", 0.1226, 0.2616, 0.3633], ["O", 0.564, 0.2009, 0.4313], ["Si", 0.0223, 0.7142, 0.9528], ["Si", 0.0825, 0.6223, 0.1786], ["O", 0.2848, 0.7868, 0.6608], ["O", 0.1142, 0.8082, 0.4215], ["O", 0.4067, 0.6872, 0.3009], ["O", 0.5261, 0.0739, 0.2239], ["Si", 0.7718, 0.4532, 0.8894], ["Si", 0.2882, 0.0941, 0.3773], ["O", 0.1829, 0.1031, 0.0777], ["O", 0.1969, 0.3692, 0.325], ["O", 0.7705, 0.524, 0.5144], ["O", 0.9115, 0.0852, 0.3797], ["O", 0.7162, 0.1691, 0.2469], ["Si", 0.9261, 0.1548, 0.9203], ["O", 0.3341, 0.4268, 0.7451], ["O", 0.8719, 0.9367, 0.5363], ["O", 0.3289, 0.5065, 0.1995], ["O", 0.2014, 0.6895, 0.1955], ["O", 0.3633, 0.1855, 0.3043], ["O", 0.8008, 0.1318, 0.8637], ["O", 0.1088, 0.8193, 0.7664], ["O", 0.4228, 0.7597, 0.5085], ["O", 0.0609, 0.843, 0.9898], ["Si", 0.1198, 0.5301, 0.5891], ["Si", 0.7927, 0.6893, 0.8124], ["Si", 0.692, 0.1705, 0.3854], ["O", 0.9053, 0.4514, 0.9324], ["O", 0.3875, 0.6901, 0.0761], ["O", 0.7508, 0.3674, 0.7838], ["O", 0.6889, 0.94, 0.1794], ["O", 0.395, 0.1714, 0.0768], ["O", 0.5693, 0.4199, 0.4808], ["Si", 0.4121, 0.6956, 0.942], ["Si", 0.9802, 0.9299, 0.0581], ["Si", 0.4396, 0.5111, 0.7744], ["Si", 0.5001, 0.7313, 0.3941], ["O", 0.1758, 0.6061, 0.6882], ["O", 0.5882, 0.6328, 0.4324], ["O", 0.1781, 0.0392, 0.8027], ["O", 0.1212, 0.6509, 0.8856], ["O", 0.7279, 0.388, 0.0092], ["O", 0.1285, 0.5914, 0.4663], ["O", 0.9827, 0.509, 0.6107], ["O", 0.9027, 0.7199, 0.8858], ["O", 0.1966, 0.1754, 0.4433], ["O", 0.5467, 0.426, 0.7698], ["O", 0.9991, 0.6524, 0.075], ["Si", 0.165, 0.1776, 0.8118], ["Si", 0.8755, 0.5909, 0.5746], ["Mg", 0.2364, 0.869, 0.5113], ["Si", 0.2868, 0.3428, 0.646], ["O", 0.0826, 0.1898, 0.2519], ["O", 0.4414, 0.5659, 0.9006], ["O", 0.5966, 0.2122, 0.8473], ["O", 0.6089, 0.2615, 0.6343], ["O", 0.3955, 0.3001, 0.5667], ["O", 0.727, 0.5799, 0.8692], ["O", 0.7016, 0.0343, 0.4202], ["Si", 0.5835, 0.8527, 0.8238], ["Si", 0.6683, 0.1054, 0.898], ["O", 0.9595, 0.9847, 0.7445], ["O", 0.926, 0.6858, 0.4878], ["Si", 0.8721, 0.3755, 0.0456], ["Si", 0.8318, 0.9743, 0.4097], ["Si", 0.0469, 0.6934, 0.4182], ["Si", 0.2221, 0.4205, 0.1993], ["O", 0.7511, 0.7085, 0.201], ["O", 0.0054, 0.2936, 0.4287], ["O", 0.0323, 0.9757, 0.1767], ["O", 0.7061, 0.7941, 0.8077]]}, "structure_after_r2scan": {"lattice_angstrom": [[11.656, -0.282, 0.028], [-0.282, 11.634, -0.122], [0.028, -0.122, 11.902]], "sites_fractional": [["O", 0.6582, 0.1119, 0.0378], ["Si", 0.9169, 0.2003, 0.4648], ["O", 0.0981, 0.9747, 0.6], ["Si", 0.9597, 0.0104, 0.6069], ["Si", 0.1268, 0.0694, 0.198], ["O", 0.7082, 0.4875, 0.3187], ["O", 0.9406, 0.1463, 0.5872], ["Si", 0.4574, 0.1963, 0.2017], ["Mg", 0.5146, 0.9954, 0.391], ["O", 0.2576, 0.2208, 0.9088], ["O", 0.846, 0.6607, 0.689], ["O", 0.5678, 0.8486, 0.3722], ["O", 0.3112, 0.7344, 0.8588], ["O", 0.6165, 0.9873, 0.8505], ["Si", 0.2707, 0.2051, 0.0415], ["O", 0.9141, 0.2594, 0.0275], ["O", 0.8349, 0.8771, 0.3134], ["Si", 0.651, 0.0666, 0.1644], ["O", 0.8576, 0.8614, 0.0869], ["O", 0.3538, 0.0064, 0.4515], ["O", 0.2104, 0.2282, 0.6985], ["Si", 0.5242, 0.2919, 0.5283], ["O", 0.4471, 0.6136, 0.6844], ["Si", 0.1965, 0.7113, 0.7765], ["O", 0.2162, 0.0158, 0.2833], ["O", 0.2384, 0.3224, 0.104], ["Si", 0.6547, 0.5153, 0.4396], ["Mg", 0.8345, 0.5865, 0.2506], ["O", 0.0331, 0.203, 0.8467], ["Si", 0.4189, 0.7437, 0.6459], ["O", 0.0063, 0.6429, 0.2903], ["Mg", 0.6777, 0.3947, 0.1819], ["Si", 0.341, 0.6509, 0.1903], ["O", 0.9519, 0.0437, 0.9848], ["O", 0.1881, 0.4054, 0.574], ["Si", 0.6202, 0.3122, 0.7587], ["O", 0.1102, 0.4885, 0.1618], ["O", 0.5421, 0.3045, 0.2052], ["O", 0.5218, 0.7853, 0.9186], ["O", 0.5139, 0.8346, 0.7038], ["Si", 0.0897, 0.9452, 0.7385], ["O", 0.8575, 0.4396, 0.1641], ["Si", 0.7729, 0.836, 0.1935], ["O", 0.7895, 0.2513, 0.4515], ["Si", 0.1274, 0.2638, 0.3625], ["O", 0.5644, 0.1927, 0.4323], ["Si", 0.0226, 0.7179, 0.9552], ["Si", 0.0872, 0.6234, 0.1783], ["O", 0.2876, 0.7837, 0.6645], ["O", 0.1217, 0.8038, 0.4274], ["O", 0.4153, 0.6925, 0.297], ["O", 0.5224, 0.0718, 0.2217], ["Si", 0.7706, 0.456, 0.8845], ["Si", 0.2867, 0.0946, 0.3761], ["O", 0.1843, 0.0995, 0.0776], ["O", 0.2033, 0.374, 0.3214], ["O", 0.7583, 0.5243, 0.5321], ["O", 0.9143, 0.0865, 0.381], ["O", 0.7201, 0.1625, 0.2502], ["Si", 0.9258, 0.1618, 0.9273], ["O", 0.3299, 0.422, 0.7412], ["O", 0.8713, 0.9324, 0.5299], ["O", 0.3335, 0.5111, 0.1916], ["O", 0.2089, 0.6933, 0.1967], ["O", 0.3658, 0.1876, 0.305], ["O", 0.8013, 0.1404, 0.8668], ["O", 0.1059, 0.8145, 0.759], ["O", 0.4186, 0.7539, 0.5092], ["O", 0.0588, 0.8523, 0.9871], ["Si", 0.1176, 0.5224, 0.5885], ["Si", 0.7964, 0.6922, 0.811], ["Si", 0.6952, 0.1692, 0.3862], ["O", 0.9045, 0.461, 0.9288], ["O", 0.3923, 0.6967, 0.0727], ["O", 0.7496, 0.3677, 0.779], ["O", 0.6803, 0.9357, 0.1746], ["O", 0.3982, 0.1765, 0.079], ["O", 0.563, 0.4146, 0.4807], ["Si", 0.4124, 0.6958, 0.9389], ["Si", 0.9735, 0.9326, 0.057], ["Si", 0.4382, 0.5078, 0.7732], ["Si", 0.503, 0.7315, 0.3986], ["O", 0.1731, 0.5997, 0.6897], ["O", 0.5851, 0.6314, 0.4372], ["O", 0.1719, 0.0351, 0.8075], ["O", 0.1174, 0.6542, 0.8848], ["O", 0.7244, 0.3915, 0.0026], ["O", 0.1288, 0.5843, 0.4677], ["O", 0.978, 0.5003, 0.6076], ["O", 0.8997, 0.7214, 0.8951], ["O", 0.1974, 0.1777, 0.441], ["O", 0.5435, 0.4231, 0.7708], ["O", 0.0061, 0.6574, 0.0775], ["Si", 0.1658, 0.1747, 0.8157], ["Si", 0.876, 0.587, 0.5784], ["Mg", 0.2457, 0.8677, 0.5157], ["Si", 0.2813, 0.3356, 0.6423], ["O", 0.0861, 0.1899, 0.2514], ["O", 0.4358, 0.5638, 0.8986], ["O", 0.5941, 0.2111, 0.8483], ["O", 0.6006, 0.257, 0.6346], ["O", 0.3889, 0.2904, 0.5641], ["O", 0.7238, 0.5801, 0.8604], ["O", 0.7026, 0.0338, 0.4231], ["Si", 0.5899, 0.852, 0.8187], ["Si", 0.6677, 0.1097, 0.9006], ["O", 0.9532, 0.9781, 0.74], ["O", 0.9262, 0.6744, 0.4831], ["Si", 0.8681, 0.3871, 0.0413], ["Si", 0.8296, 0.9734, 0.4078], ["Si", 0.0515, 0.6862, 0.42], ["Si", 0.2235, 0.4221, 0.1955], ["O", 0.7405, 0.704, 0.1984], ["O", 0.0118, 0.2969, 0.4295], ["O", 0.0259, 0.9747, 0.1769], ["O", 0.7127, 0.7965, 0.8007]]}, "run_times": ["r²SCAN and HSE06 on the channel's crystal in our DFT code (4 atoms): 11 s on 16 vCPUs (Intel Xeon).", "melt, quench and vibrations of the glass with PET-MAD, 6 runs (116 atoms): 1,085 to 1,237 s each on 4 vCPUs (Intel Xeon).", "r²SCAN relaxation of the glass in our DFT code, 6 runs (116 atoms): 180 to 485 s each on 16 vCPUs (AMD EPYC, Intel Xeon).", "levels of the glass in our DFT code, once with HSE06 and twice with dielectric-dependent PBE0, 6 runs (116 atoms): 208 to 313 s each on 16 vCPUs (AMD EPYC).", "melt and quench of the insulator on the channel with PET-MAD, 10 runs (299 atoms): 1,183 to 1,968 s each on 16 vCPUs (AMD EPYC).", "r²SCAN relaxation of the stack in our DFT code, 10 runs (389 atoms): 320 to 684 s each on 16 vCPUs (AMD EPYC)."]}